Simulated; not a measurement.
{"material": "GaN with Ca on 25% of the cation sites and Zr on 25% of the cation sites, stress-free", "series": ["GaN with 12 X on cation sites and 12 Zr on cation sites, in a cell of 48 formula units, stress-free: the element X changes", "GaN with 12 Ca on cation sites and 12 X on cation sites, in a cell of 48 formula units, stress-free: the element X changes", "GaN with n Ca on cation sites and n Zr on cation sites, in a cell of 48 formula units, stress-free: the number n changes"], "method": "Plane-wave PAW DFT in our DFT code, with static nuclei, in a neutral periodic cell of 48 formula units, Ga24Ca12Zr12N48. Structures were searched with the learned potential PET-MAD, which also proposed the steps, and relaxed on r²SCAN+rVV10's forces at the k-point (¼, ¼, ¼). Values in r²SCAN, PBEsol and LDA are each relaxed again in that functional, on its own lattice, and HSE06's are single points on the r²SCAN+rVV10 structures. Energies, gaps and charges are taken on four k-points that include Γ, after a search for lower electronic states, which also tries spin in the main method, and in the others if the gap is narrow. A gap is between the last filled and the first empty level there, a defect's included. The smooth cutoff is centred at 570 eV, or 510 eV in HSE06. The cell's size and c/a are free, and it keeps its hexagonal shape. The cations are in one fixed quasi-random arrangement. Coordinations are Hoppe's effective ones, with their weighted bond lengths. The dopants' and vacancies' sites aren't searched again in the reversed state, so it can differ in energy. Uniform reversal is a climbing elastic band on which the columns of atoms along c are held in step. The atoms are otherwise free. A barrier is its top over the starting state. That top wasn't tested for a second unstable direction, so a lower way may lie beside it. The polarisation is half the charge that a reversal moves along c, by Berry phases. Those phases, and the images' and the reversed state's energies, are at (¼, ¼, ¼). The steepest slope is the field along c at which the band's own path would run downhill throughout. Nothing is relaxed in a field, so it only estimates the intrinsic coercive field. Real films switch by nuclei and moving walls, at lower fields. The free path holds no atoms, and its barrier depends on the cell's size. It was searched with PET-MAD, on which its way between the saddles rests. The other methods have only the saddle that is highest in the main one.", "known_errors": ["The checks against measurements give mean differences, for r²SCAN+rVV10 unless another method is named. Our marks were set beforehand. A value's is in brackets, and changes between compositions or stresses have to be within 50% of their size, with 80% going the right way.", "The polarisation, against the remanent one of AlScN, AlBN, AlYN, AlGdN, GaScN and ZnMgO films: 7% off on 15 values (mark 10%); the changes are 37% off; 6 of 6 go the right way. This met our marks.", "The steepest slope of a uniform reversal's energy against its polarisation, in stress-free cells, against alloy films' coercive fields: 4.0 times as large on 9 values (mark 50%). This missed our marks. In clamped AlScN it's 6 times. Films switch by nuclei and moving walls.", "That slope's relative changes, against those of coercive fields: the changes are 39% off; 12 of 14 go the right way. This met our marks.", "Barriers have no measured values. Other dopants weren't checked, nor the effects of vacancies.", "VASP's r²SCAN+rVV10 differs by 1% on 6 barriers (of 228 meV per formula unit on average).", "In undoped crystals, on 24 barriers (of 409 meV per formula unit on average), the differences from the RPA are 3% for r²SCAN+rVV10, 4% for r²SCAN, 8% for PBEsol, 4% for LDA and 2% for HSE06.", "The free path is searched twice, the second time harder, and the lower sound one is kept. ", "Our DFT code warns that the Berry phases' mesh is coarse, but 2×2×4 k-points changed 7 polarisations by 0.2% at most.", "Another quasi-random arrangement of the dopants changed 12 uniform barriers by 4% on average, and 19 meV per formula unit at most."], "starting_state": {"r²SCAN+rVV10": {"a_A": 3.467, "c_A": 5.272, "c_over_a": 1.521, "mean_u": 0.3965, "least_and_most_buckling_of_a_column_A": [0.24, 0.75], "volume_per_cation_site_A3": 27.44, "by_element": {"Ga": {"coordination": 3.9, "bond_A": 1.971, "bader_charge_e": 1.62}, "Ca": {"coordination": 4.0, "bond_A": 2.32, "bader_charge_e": 1.45}, "Zr": {"coordination": 3.8, "bond_A": 2.069, "bader_charge_e": 2.25}, "N": {"coordination": 3.4, "bond_A": 2.027, "bader_charge_e": -1.74}}}, "gap_eV": {"r²SCAN+rVV10": 1.79, "HSE06": 2.54}}, "uniform_reversal": {"by the layered hexagonal structure": {"motion": "Each buckled layer flattens, and buckles the other way.", "barrier_meV_per_formula_unit": {"r²SCAN+rVV10": 126.1, "r²SCAN": 136.2, "PBEsol": 109.1, "LDA": 103.5, "HSE06": 136.0}, "polarisation_uC_per_cm2": {"r²SCAN+rVV10": 95.3, "r²SCAN": 96.5, "PBEsol": 96.1, "LDA": 95.3}, "steepest_slope_as_a_field_there_and_back_MV_per_cm": {"r²SCAN+rVV10": [11.6, 13.2], "r²SCAN": [12.3, 13.6], "PBEsol": [9.8, 11.4], "LDA": [9.6, 11.7]}, "reversed_state's_energy_meV_per_formula_unit": {"r²SCAN+rVV10": -4.3, "r²SCAN": -2.5, "PBEsol": -4.5, "LDA": -7.0}, "r²SCAN+rVV10": {"anions'_mean_travel_against_the_cations_A": 1.051, "effective_charge_of_an_anion_over_that_travel_e": -3.11, "images": {"charge_switched_uC_per_cm2": [0.0, 4.9, 11.9, 22.9, 40.1, 65.8, 97.0, 124.0, 148.5, 166.5, 178.0, 185.0, 190.6], "energy_meV_per_formula_unit": [0.0, 4.4, 16.5, 38.2, 70.3, 107.4, 125.8, 111.7, 77.0, 40.4, 14.6, 0.4, -4.3], "largest_force_left_eV_per_A": 0.06}}, "top": {"r²SCAN+rVV10": {"a_A": 3.607, "c_A": 4.708, "c_over_a": 1.305, "mean_u": 0.4979, "least_and_most_buckling_of_a_column_A": [-0.01, 0.11], "volume_per_cation_site_A3": 26.53, "by_element": {"Ga": {"coordination": 3.7, "bond_A": 1.994, "bader_charge_e": 1.62}, "Ca": {"coordination": 4.7, "bond_A": 2.332, "bader_charge_e": 1.44}, "Zr": {"coordination": 4.3, "bond_A": 2.121, "bader_charge_e": 2.3}, "N": {"coordination": 3.7, "bond_A": 2.073, "bader_charge_e": -1.74}}}, "gap_eV": {"r²SCAN+rVV10": 1.49, "HSE06": 2.15}}}}, "lowest_free_path_found": {"search": "PET-MAD relaxed 10 paths, towards 1 reversed state. The one that was kept, by its r²SCAN+rVV10 top, began as the route by the layered hexagonal structure, taken as a moving front. It has 13 high summits in PET-MAD, of which r²SCAN+rVV10 refined 1.", "barrier_meV_per_formula_unit": {"r²SCAN+rVV10": 40.1, "r²SCAN": 40.8, "PBEsol": 37.2, "LDA": 36.2, "HSE06": 40.0}, "r²SCAN+rVV10": {"barrier_eV_per_cell": 1.92, "barrier_over_the_lowest_uniform_one": 0.32, "columns_at_the_top": {"under a fifth of the way": 12, "on their way": 5, "over four fifths of the way": 7}}, "top": {"r²SCAN+rVV10": {"a_A": 3.513, "c_A": 5.12, "c_over_a": 1.457, "mean_u": 0.4718, "least_and_most_buckling_of_a_column_A": [-0.63, 0.68], "volume_per_cation_site_A3": 27.36, "by_element": {"Ga": {"coordination": 3.8, "bond_A": 1.966, "bader_charge_e": 1.61}, "Ca": {"coordination": 4.2, "bond_A": 2.34, "bader_charge_e": 1.45}, "Zr": {"coordination": 4.0, "bond_A": 2.086, "bader_charge_e": 2.28}, "N": {"coordination": 3.4, "bond_A": 2.03, "bader_charge_e": -1.74}}}, "gap_eV": {"r²SCAN+rVV10": 1.67, "HSE06": 2.38}}}, "changes": {"from": "GaN, stress-free", "the barrier to uniform reversal by the layered hexagonal structure, in meV per formula unit": {"r²SCAN+rVV10": -364.1, "r²SCAN": -359.2, "PBEsol": -359.0, "LDA": -383.5, "HSE06": -353.7, "methods_agree_on_the_sign": "yes"}, "the barrier on the lowest free path found, in meV per formula unit": {"r²SCAN+rVV10": -86.1, "r²SCAN": -79.2, "PBEsol": -81.3, "LDA": -90.4, "HSE06": -76.4, "methods_agree_on_the_sign": "yes"}, "the polarisation that reverses by the layered hexagonal structure, in μC/cm²": {"r²SCAN+rVV10": -38.9, "r²SCAN": -37.0, "PBEsol": -37.6, "LDA": -41.3, "methods_agree_on_the_sign": "yes"}}, "r²SCAN+rVV10_structure_at_the_top_by_the_layered_hexagonal_structure": {"cell_A": [[10.821, 0.0, 0.0], [0.0, 12.495, 0.0], [0.0, 0.0, 9.417]], "fractional_positions": {"Ga": "0.9947 0.0077 0.9909; 0.1570 0.2430 0.9758; 0.9851 0.9994 0.4530; 0.1628 0.2485 0.4653; 0.9908 0.1754 0.7072; 0.1446 0.4098 0.7138; 0.9926 0.6652 0.2240; 0.9900 0.4996 0.4662; 0.9892 0.6571 0.7192; 0.3507 0.1774 0.2417; 0.5030 0.4171 0.2308; 0.5122 0.2569 0.4964; 0.5118 0.9191 0.2224; 0.5098 0.9521 0.7260; 0.8385 0.2476 0.9691; 0.6780 0.9958 0.4798; 0.8324 0.2436 0.4804; 0.6786 0.1739 0.7286; 0.8402 0.4115 0.7111; 0.6733 0.4898 0.9618; 0.8305 0.9090 0.2180; 0.6730 0.4971 0.4897; 0.8317 0.7484 0.4768; 0.6929 0.6529 0.7322", "Ca": "0.9956 0.1662 0.2311; 0.1598 0.4051 0.2221; 0.1697 0.9315 0.2276; 0.1604 0.9348 0.7225; 0.3399 0.0114 0.9727; 0.3489 0.0086 0.4759; 0.3287 0.1886 0.7128; 0.5101 0.4319 0.7241; 0.3235 0.4821 0.9758; 0.3163 0.6551 0.7284; 0.6724 0.0026 0.9772; 0.8389 0.7499 0.9692", "Zr": "0.9883 0.4913 0.9696; 0.1550 0.7569 0.9694; 0.1461 0.7494 0.4787; 0.5092 0.2584 0.9644; 0.5075 0.7387 0.9474; 0.3345 0.6666 0.2250; 0.3240 0.4862 0.4802; 0.5146 0.7436 0.5070; 0.6620 0.1654 0.2361; 0.8186 0.4165 0.2378; 0.6703 0.6642 0.2239; 0.8408 0.9274 0.7250", "N": "0.9726 0.9905 0.2298; 0.1866 0.2278 0.2498; 0.9862 0.1634 0.4780; 0.1449 0.4231 0.4643; 0.9805 0.0246 0.7110; 0.1352 0.2605 0.6915; 0.9968 0.1685 0.9620; 0.1352 0.3957 0.9688; 0.9749 0.5107 0.2133; 0.1575 0.7336 0.2278; 0.9814 0.6573 0.4658; 0.1401 0.9091 0.4693; 0.9916 0.4982 0.7234; 0.1356 0.7437 0.7197; 0.0109 0.6548 0.9775; 0.1446 0.9200 0.9753; 0.3778 0.0144 0.2239; 0.5068 0.2610 0.2238; 0.3501 0.1987 0.4700; 0.5134 0.4174 0.4716; 0.3518 0.0076 0.7218; 0.5305 0.2519 0.7380; 0.3275 0.2041 0.9820; 0.5204 0.4208 0.9808; 0.3493 0.5029 0.2314; 0.5066 0.7591 0.2245; 0.3310 0.6661 0.4677; 0.5352 0.9039 0.5145; 0.3043 0.4776 0.7007; 0.5231 0.6997 0.7228; 0.3288 0.6783 0.9865; 0.5124 0.8953 0.9334; 0.6716 0.9858 0.2389; 0.8158 0.2558 0.2365; 0.6684 0.1655 0.4707; 0.8336 0.4144 0.4714; 0.6778 0.0199 0.7169; 0.8319 0.2569 0.7147; 0.6813 0.1812 0.9925; 0.8234 0.4052 0.9795; 0.6557 0.4978 0.2374; 0.8368 0.7503 0.2316; 0.6769 0.6585 0.4616; 0.8319 0.9080 0.4824; 0.7013 0.5031 0.7172; 0.8366 0.7399 0.7131; 0.6679 0.6435 0.9900; 0.8522 0.9242 0.9579"}}, "run_times": ["one route's r²SCAN+rVV10 relaxations and elastic bands in our DFT code, with starts and steps from PET-MAD (96 atoms): 1,410 s on 8 vCPUs (AMD EPYC).", "a search for paths with PET-MAD, and its r²SCAN+rVV10 saddles in our DFT code, 2 runs (96 atoms): 3,554 to 4,994 s each on 16 vCPUs (AMD EPYC).", "r²SCAN+rVV10 single points in our DFT code, with a search for lower electronic states and Bader charges (96 atoms): 696 s on 16 vCPUs (AMD EPYC).", "the phases, bands and saddle relaxed again in r²SCAN, in our DFT code, with steps from PET-MAD (96 atoms): 919 s on 8 vCPUs (AMD EPYC).", "r²SCAN single points in our DFT code, with a search for lower electronic states (96 atoms): 238 s on 16 vCPUs (AMD EPYC).", "the phases, bands and saddle relaxed again in PBEsol, in our DFT code, with steps from PET-MAD (96 atoms): 615 s on 8 vCPUs (AMD EPYC).", "PBEsol single points in our DFT code, with a search for lower electronic states (96 atoms): 84 s on 16 vCPUs (AMD EPYC).", "the phases, bands and saddle relaxed again in LDA, in our DFT code, with steps from PET-MAD (96 atoms): 831 s on 8 vCPUs (AMD EPYC).", "LDA single points in our DFT code, with a search for lower electronic states (96 atoms): 83 s on 16 vCPUs (AMD EPYC).", "HSE06 single points in our DFT code, with a search for lower electronic states (96 atoms): 108 s on one H200.", "r²SCAN+rVV10 single points in our DFT code, with a search for lower electronic states and Berry phases (96 atoms): 474 s on 16 vCPUs (AMD EPYC).", "r²SCAN single points in our DFT code, with a search for lower electronic states and Berry phases (96 atoms): 425 s on 16 vCPUs (Intel Xeon).", "PBEsol single points in our DFT code, with a search for lower electronic states and Berry phases (96 atoms): 134 s on 16 vCPUs (AMD EPYC).", "LDA single points in our DFT code, with a search for lower electronic states and Berry phases (96 atoms): 129 s on 16 vCPUs (Intel Xeon)."]}